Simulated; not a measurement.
{"formula": "Ca3InAs2N", "space_group": "Immm", "property": "electric field gradients and quadrupole couplings", "method": {"name": "r²SCAN", "program": "dft", "known_error": "In our tests on 74 crystals, 83 quadrupole couplings of various elements lay typically 10% from the measured ones, and within 25% four times in five, though small ones can be far off."}, "notes": ["The gradients are for atoms at rest. Vzz is the tensor's principal value of largest size. A coupling is the size of eQVzz/h, for the isotope's tabulated quadrupole moment Q (Stone, IAEA, INDC(NDS)-0833, 2021). A site's number counts its element's sites in the structure's order.", "Spin–orbit coupling is left out, which can move the gradients at and beside In. In our tests it moved some heavy elements' by next to nothing, and Bi's in Bi₂Se₃ by over half."], "caution": "Some of these results are doubtful; see the notes after them.", "values": {"sites": {"Ca1": {"Vzz_1e21_V_per_m2": -9.43, "asymmetry": 0.05, "isotope": "43Ca", "quadrupole_coupling_size_MHz": 9.3, "highest_NQR_line_MHz": 1.99}, "Ca2": {"Vzz_1e21_V_per_m2": -3.69, "asymmetry": 0.15, "isotope": "43Ca", "quadrupole_coupling_size_MHz": 3.64, "highest_NQR_line_MHz": 0.778}, "In": {"Vzz_1e21_V_per_m2": -15.5, "asymmetry": 0.1, "isotope": "115In", "quadrupole_coupling_size_MHz": 289, "highest_NQR_line_MHz": 48.1}, "As": {"Vzz_1e21_V_per_m2": 10.9, "asymmetry": 0.96, "Vzz_axis": "along b", "isotope": "75As", "quadrupole_coupling_size_MHz": 81.7, "highest_NQR_line_MHz": 46.7}, "N": {"Vzz_1e21_V_per_m2": 8.71, "asymmetry": 0.47, "isotope": "14N", "quadrupole_coupling_size_MHz": 4.3, "highest_NQR_line_MHz": 3.73}}}, "structure": {"cell": {"a": 4.421, "b": 4.594, "c": 15.184}, "sites": [["Ca", "2a", 0, 0, 0], ["Ca", "4j", 0.5, 0, 0.335], ["In", "2c", 0.5, 0.5, 0], ["As", "4j", 0.5, 0, 0.1374], ["N", "2d", 0.5, 0, 0.5]], "relaxed_in": "r²SCAN", "starting_structure": "a calculated one from the Alexandria database"}, "ground_state": {"method": "r²SCAN", "program": "dft", "energy_above_hull_meV_per_atom": 43, "magnetic_order": "none"}, "notes_on_the_results": {"notes": ["By Löwdin's projections, As's p orbital along the axis of Vzz holds 1.29 electrons, and the two across it 1.43 each on average. These counts move charge from anions to cations, so they compare only between sites with like neighbours, and to about 0.03 electron. In our tests an imbalance of under 0.2 electron followed the gradient poorly.", "At Ca1, Ca2, In and N, a coarser mesh of k-points may change the gradient by up to a quarter, or by 0.04 × 10²¹ V/m² where it is small.", "Where the asymmetry is near 1, Vzz's sign and axis say little.", "The remaining notes are on the crystal's structure and ground state.", "The ground state's bands, in r²SCAN, touch or overlap only slightly, and that functional can close a real gap."]}, "run_times": {"this_property": ["r²SCAN single point with electric field gradients, 2 runs (7 atoms): 10 s (1,200 k-points) and 16 s (2,688 k-points) on 16 vCPUs (AMD EPYC).", "r²SCAN single point (7 atoms, 576 k-points): 22 s on 4 vCPUs (AMD EPYC).", "Together these used 8.4 vCPU-minutes."]}}